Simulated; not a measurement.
{"formula": "Yb(OH)2Cl", "space_group": "Pnma", "property": "lattice thermal conductivity", "of": {"temperature_K": 300}, "method": {"name": "the phonons' Boltzmann equation with three-phonon, four-phonon and isotope scattering but none by spins, and wave-like tunnelling between branches, on forces from r²SCAN+rVV10", "program": "The DFT code, and phono3py 4.13, with our own scripts for the force constants, the four-phonon rates and the isotopes' scattering", "known_error": "In our test of r²SCAN+rVV10 near 300 K on 14 crystals of layers or chains, and none of molecules, it was typically a factor of 1.4 from the measured value, and mostly too high. None of those was a metal or a magnet, or held hydrogen. Our first tests had four-phonon rates from the quartic constants alone. With this record's method, on r²SCAN's or r²SCAN+rVV10's forces from the DFT code, 68 crystals' conductivities near 300 K lay a median of 12% above their measured values, and missed them by a factor of 1.3 on average. Most of those have no molecular ion."}, "notes": ["The conductivity is a mean over directions, for the perfect lattice as it is at 0 K, whether or not that survives to this temperature.", "The force constants were fitted to the forces in 58 randomly displaced supercells, with Born charges found by perturbation theory with PBEsol+U, on the crystal as relaxed in that, with a U of 5.4 eV on Yb.", "Across weak bonds the value is the least sure: in three layered crystals, other random supercells moved it by 11 to 24%, and the ratio of the best direction to the worst by up to 37%.", "The forces are those of the antiferromagnetic state that was calculated, at 0 K. Heat that the spins carry is left out, and so is their scattering of phonons. That scattering would lower the lattice's part, above all where the spins are disordered. In our test at 300 K, MnF₂, MnO and MnTe, and NiO and Fe₂O₃ with a U, came out at 0.7 to 1.4 times their measured conductivities, but Cr₂O₃ at 3.4 times.", "The strongest bonds set the cubic forces' share, which says little of a loosely held atom.", "The carriers' medians are weighted by the heat that each mode carries, and that of the free path needn't be the product of the other two. These medians follow whichever modes still carry the heat, so more scattering can raise them.", "The carriers' speed along a direction is only its part that way, and the figures that name no direction are of the mean.", "Branches are counted from the lowest at each wavevector.", "The phonons' mesh has 273 wavevectors, and a listed mode's share of the heat is that of all its equivalent wavevectors together. The modes nearest Γ also stand for the longer waves that the mesh misses, so their shares, and those of the lowest frequencies, depend on the mesh.", "Tunnelling between branches is in the conductivity, and is left out of the shares of the heat and of the medians.", "Hydrogen's zero-point motion is large, and its effect on the force constants is left out. In our test, r²SCAN gave LiH 1.5 times its measured conductivity, and NaH 3 times a pressed pellet's.", "The heat capacity and the diffusivity too are the vibrations' alone.", "Wavevectors q are in the reciprocal axes of the conventional cell.", "The values leave out spin–orbit coupling.", "The remaining notes are on the crystal's structure and ground state.", "r²SCAN binds trivalent Yb too weakly, by about 0.6 eV for each Yb atom beyond its usual error, and divalent YbCl₂ by 0.4, in our tests against measurement. It also puts Yb's filled 4f levels too high, which narrows the gap of a compound of divalent Yb or closes it.", "Beside the open 4f shell of trivalent Ce, Eu or Yb, the gap in r²SCAN+rVV10 usually opens at the 4f levels, and was 4 to 8 times too narrow in our tests on five oxides.", "r²SCAN+rVV10 can choose the wrong magnetic order, or give one to a crystal that really has none."], "caution": "Some of these results are doubtful; see the notes after them.", "values": {"conductivity_W_per_m_K": 5.1, "conductivity_by_axis_W_per_m_K": {"a": 2.0, "b": 8.6, "c": 4.7}, "isotopically_pure_conductivity_W_per_m_K": 5.2, "conductivity_in_100_nm_grains_W_per_m_K": 3.7, "conductivity_by_axis_within_one_100_nm_grain_W_per_m_K": {"a": 1.1, "b": 6.6, "c": 3.4}, "frequency_below_which_heat_is_carried_in_100_nm_grains_cm-1": {"50%": 80, "90%": 309}, "percent_of_heat_by_the_lowest_three_branches_in_100_nm_grains": 33, "lattice_thermal_diffusivity_mm2_per_s": 2.1, "isochoric_heat_capacity_MJ_per_m3_K": 2.43, "heat_carriers": {"median_free_path_nm": 20, "median_speed_km_per_s": 2.2, "median_lifetime_ps": 8.7, "percent_of_heat_capacity_that_carries_half_the_heat": 1.7}, "heat_carriers_along_the_best_direction": {"median_speed_km_per_s": 1.9, "median_lifetime_ps": 6.2, "percent_of_heat_capacity_that_carries_half_the_heat": 2.0}, "heat_carriers_along_the_worst_direction": {"median_speed_km_per_s": 1.8, "median_lifetime_ps": 30, "percent_of_heat_capacity_that_carries_half_the_heat": 0.11}, "frequency_below_which_heat_is_carried_cm-1": {"50%": 58, "90%": 170}, "percent_of_heat_by_frequency_cm-1": {"0 to 50": 42, "50 to 100": 26, "100 to 150": 16, "150 to 200": 7, "200 to 250": 0, "250 to 300": 1, "300 to 350": 1, "350 to 400": 1, "over 400": 5}, "percent_of_heat_by_branch": {"1": 14, "2": 15, "3": 14, "4": 10, "5": 11, "6": 4, "7 to 72": 32}, "modes_that_carry_the_most_heat": [{"branch": 3, "at": "q = (0, 1/13, 0)", "equivalent_wavevectors": 2, "frequency_cm-1": 37, "speed_km_per_s": 5.0, "lifetime_ps": 56, "percent_of_heat": 5.5}, {"branch": 4, "at": "q = (1/3, 0, 0)", "equivalent_wavevectors": 2, "frequency_cm-1": 35, "speed_km_per_s": 3.5, "lifetime_ps": 42, "percent_of_heat": 2.7}, {"branch": 3, "at": "q = (0, 0, 1/7)", "equivalent_wavevectors": 2, "frequency_cm-1": 32, "speed_km_per_s": 3.9, "lifetime_ps": 43, "percent_of_heat": 2.7}, {"branch": 2, "at": "q = (0, 1/13, 1/7)", "equivalent_wavevectors": 4, "frequency_cm-1": 26, "speed_km_per_s": 2.5, "lifetime_ps": 57, "percent_of_heat": 2.5}, {"branch": 2, "at": "q = (1/3, 1/13, 0)", "equivalent_wavevectors": 4, "frequency_cm-1": 28, "speed_km_per_s": 2.3, "lifetime_ps": 56, "percent_of_heat": 2.4}, {"branch": 4, "at": "q = (0, 1/13, 1/7)", "equivalent_wavevectors": 4, "frequency_cm-1": 52, "speed_km_per_s": 4.5, "lifetime_ps": 15, "percent_of_heat": 2.2}, {"branch": 1, "at": "q = (1/3, 1/13, 1/7)", "equivalent_wavevectors": 8, "frequency_cm-1": 31, "speed_km_per_s": 2.2, "lifetime_ps": 30, "percent_of_heat": 2.1}, {"branch": 5, "at": "q = (1/3, 1/13, 1/7)", "equivalent_wavevectors": 8, "frequency_cm-1": 57, "speed_km_per_s": 3.9, "lifetime_ps": 9.9, "percent_of_heat": 2.0}], "heat_capacity_weighted_anharmonic_linewidth_percent_of_frequency": 1.8, "cubic_forces_at_classical_thermal_displacements_percent_of_harmonic": 17, "four_phonon_percent_of_heat_carrying_phonons_scattering": 6, "tunnelling_percent_of_conductivity": 4}, "structure": {"cell": {"a": 12.559, "b": 3.53, "c": 6.111}, "sites": [["Yb", "4c", 0.0546, 0.25, 0.2485], ["O", "4c", 0.0453, 0.25, 0.6322], ["O", "4c", 0.4185, 0.25, 0.4986], ["H", "4c", 0.1165, 0.25, 0.6937], ["H", "4c", 0.3453, 0.25, 0.4484], ["Cl", "4c", 0.2869, 0.25, 0.8946]], "relaxed_in": "r²SCAN+rVV10", "starting_structure": "a measured one from the Crystallography Open Database"}, "ground_state": {"method": "r²SCAN+rVV10", "program": "dft", "energy_above_hull_meV_per_atom": 0, "magnetic_order": "antiferromagnetic", "kind_of_order_is_decided_in_this_method": false}, "notes_on_the_results": {"notes": ["The isotopes' scattering is by Tamura's formula, with each atom's density of modes from our own sum over 13,888 wavevectors, in place of phono3py's widths.", "The four-phonon rates are our own sum of the golden rule. Beside the quartic constants, their amplitude has the cubic ones in second order, which cancel much of the quartic term where stiff bonds swing.", "Resonances, which the three-phonon rates already count, are subtracted from the four-phonon ones, and a rate that then falls below zero is set to zero.", "The conductivity along a may not be converged, since the mesh of phonons has no more wavevectors along a than the coarser one that checks it.", "The conductivity would be 7% higher without four-phonon scattering, and 3% lower in the relaxation-time approximation.", "Our own correction for the longest sound waves, which phono3py's mesh samples poorly, gives 13% of the conductivity.", "The grains' walls are taken to scatter every phonon. The conductivity in grains includes 0.23 W/(m K) of tunnelling, which was calculated again with the walls' scattering added to the modes' widths. The values by axis within one grain include tunnelling.", "Tunnelling isn't calculated again for the mean values without four-phonon scattering and with one isotope of each element, but is held at 0.23 W/(m K).", "By the fitted force constants, the lowest optical mode at Γ is 36 cm⁻¹, moving the atoms mostly along c, with 83% of its kinetic energy on Yb and 13% on O; and the lowest mode of the waves that double the cell, at q = (1/2, 0, 0), is 24 cm⁻¹, moving the atoms mostly along c, with 76% of its kinetic energy on Yb and 13% on O. Under 40 cm⁻¹ the fit can be off by tens of cm⁻¹, and can hide a weak instability. A mode can be low because its atoms are heavy, so these shares needn't show which atom is held most loosely.", "The fitted force constants give no imaginary phonon.", "Its harmonic spectrum, by frozen waves, isn't settled, since shifts of the atoms by about 0.003 Å changed the energy or the moments by more than harmonic forces allow. So its stability isn't known, and the same may have spoilt the numbers here.", "The remaining notes are on the crystal's structure and ground state.", "The magnetic order is undecided, since the lowest states are too close to rank with confidence.", "The gap depends on the order: in r²SCAN+rVV10 and on the same k-points, another state, with a net moment of 0.5 μB per formula unit, has a gap that is 0.07 eV narrower."]}, "run_times": {"this_property": ["Drawing of randomly displaced supercells: 2 s on 4 vCPUs (AMD EPYC).", "r²SCAN+rVV10 single point, 62 runs (spin-polarised): from 53 s (72 atoms, 10 k-points) to 8.2 min (72 atoms, 24 k-points) on 16 vCPUs, summing to 2.6 h.", "PBEsol+U single point, 4 runs (24 atoms, spin-polarised): from 36 s (24 k-points, light settings) to 1.8 min (36 k-points) on 4 vCPUs (Intel Xeon), summing to 3.8 min.", "PBEsol+U search for the lowest filling of the orbitals, 2 runs (24 atoms, 8 k-points, spin-polarised, light settings): 27 s to 1.8 min each on 4 vCPUs (Intel Xeon).", "PBEsol+U relaxation, 2 runs (24 atoms, spin-polarised): 84 s (36 k-points, 11 steps) and 2.9 min (162 k-points, 2 steps) on 16 vCPUs.", "PBEsol+U single point with band energies, 2 runs (24 atoms, 162 k-points, spin-polarised): 56 s (bands at 18 k-points) and 84 s (bands at 71 k-points) on 16 vCPUs (Intel Xeon).", "PBEsol+U DFPT permittivity and Born charges with their ground state (24 atoms, 80 k-points, 320-point k-mesh for the field's response in a reduced basis, spin-polarised): 8.9 min on 16 vCPUs (Intel Xeon).", "phono3py and our own script, phonon Boltzmann transport with three-phonon scattering and randomly sampled four-phonon processes, after a fit of force constants to given forces (24 atoms, 273 three-phonon q-points): 41 min on 16 vCPUs (AMD EPYC).", "Together these used 57 vCPU-hours."]}}